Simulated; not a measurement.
{"film": "amorphous In–Ga–Zn oxide (In:Ga:Zn = 1:1:4)", "defect": "one added H", "method": "Plane-wave PAW DFT in VASP 6.6.1, with the potentials In_d, Ga_d_GW, Zn, O and H, at 450 eV, in a periodic amorphous cell of about 72 metal atoms, made self-consistent at the one k-point (¼, ¼, ¼). Each run begins with a rough one in PBEsol, which in a charged cell gives a BRMIX warning, as it starts from neutral atoms. Every run is a single point at a structure that r²SCAN relaxed in our DFT code, in a cell that a learned potential had quenched. A defect's structure is a minimum from a search about one site. It needn't be the lowest there, nor its charge the stable one. The cell has one defect for about 100 O, and a uniform background cancels any charge. Its O are matched to the perfect film's by the least movement, which also names any vacant site, and a distance from the defect is from the nearest of that site and its H. The O K edge is the absorption of X-rays by one O's 1s electron, in the dipole approximation, as the mean of three polarisations. The cell is made self-consistent, without spin, with a whole 1s electron or half of one taken from that O and from the cell, in the meta-GGA r²SCAN or LAK. With that density held, the empty levels are found at four special k-points. A line's energy is its level, plus the cost in total energy of the whole hole in the same functional, plus one constant for each method, which puts crystalline ZnO's highest peak at 537.6 eV, the median of seven published spectra, which span 1.1 eV. Lines are Gaussians, 1 eV wide at half height, and there are no vibrations or excitations of a second electron. Everything is for 528 to 548 eV. The edge is where the cross-section first reaches 0.25 Mb, the mean energy is weighted by it, and a peak is a maximum that stands out by 3% of the highest. An initial-state shift is the depth of r²SCAN's 1s level with no hole, less the mean in the perfect cell. For that, the levels of the half of the atoms that lie furthest from the defect are aligned with the perfect cell's. The O is the hydroxyl's, or at a vacancy the one within 4 Å whose level the vacancy changes most, up or down. It's compared with the O at the same site of the perfect film. A film's spectrum would be the mean over all its O. The initial-state shifts aren't corrected for the charged defect's periodic images or background. In, Ga and Zn count as bonded to O within 2.65, 2.35 and 2.5 Å, and to H within 2.45, 2.2 and 2.25, and H to O within 1.3.", "film's_making": "The film is modelled by 6 cubic, periodic and stoichiometric cells of 156 atoms, with no surface and no hydrogen of their own. A learned potential cooled each from a melt, at 10 K/ps from 1,900 to 700 K, at no pressure. 2 more of this film's cells were dropped for beginning to crystallise. r²SCAN relaxed the cells to zero pressure, though a cube keeps a shear stress of about 1 GPa, and aged them: it put a vacancy (neutral, and +2) or a proton at each O, or a hydride beside each metal atom, relaxed, undid that and relaxed again, and kept any form that was over 0.04 eV lower with no O–O or metal–metal bond. A wider search can still find lower ones. A sputtered or ALD film isn't made so, and its structure may differ.", "known_errors": "At three sites in r²SCAN with a whole hole, a 3×3×3 mesh in place of the four k-points changed the cross-section by 1% on average, and moved the edge and peaks by at most 0.1 eV, though a faint peak can come or go. No larger cell was tried, and no second code has repeated a spectrum.", "lab_check": "Six measured peaks of crystalline β-Ga₂O₃, In₂O₃ and Mg(OH)₂ were compared with our nearest ones. On the scale that we had fixed beforehand, from the highest peaks of ZnO and MgO, r²SCAN's with a whole hole were 1.0 eV off on average, or 30% of the peaks' spacing, which misses our bar of 15%. That matched different peaks of MgO, so after seeing the spectra we set the scale here on ZnO alone. On it the miss is 0.5 eV (15%) with a whole hole in either functional, which is no fresh test. Half a hole does as well on the oxides, but gives no separate first peak in the hydroxide. The heights weren't checked, and we found no measured spectrum of a film like these or of a defect.", "series": "O K edges: added H atoms in amorphous In–Ga–Zn oxide (In:Ga:Zn = 1:1:4)", "cell": {"name": "cell 4, site 118", "atoms_with_no_defect": "In12 Ga12 Zn48 O84", "side_Å": 12.52, "film's_density_g/cm³": 5.7}, "charge": "+1", "hydrogen_is": "a hydroxyl", "atoms_within_4_Å_of_the_defect_or_described_below,_by_their_numbers_in_this_cell,_xyz_in_Å": "H 156: 0.00 0.00 0.00; O 77: 0.45 0.51 0.70; O 81: -0.87 -0.95 -1.64; O 106: -1.75 -1.19 0.87; Zn 62: -0.02 2.32 0.13; Zn 47: 2.38 0.05 0.40; Zn 34: -0.62 -2.38 -0.28; Zn 33: -2.46 0.05 -0.74; In 3: -1.02 -0.08 2.45; O 99: -1.70 1.95 -0.83; Zn 28: 0.83 -0.77 -2.55; O 101: 2.41 -0.87 -1.36; Zn 54: -1.03 1.81 -2.68; O 118: 1.00 -3.35 0.06; O 150: 1.39 3.12 -1.16; O 123: 2.82 -0.92 2.07; O 91: 0.58 0.97 -3.48; O 151: -0.82 1.78 3.23; Zn 59: 2.61 -2.74 -0.71; O 112: 3.53 1.64 0.22; O 127: -0.02 -1.42 3.65; Zn 61: 2.06 2.04 -2.72", "O": "atom 77", "is": "a hydroxyl's O", "neighbours_(and_how_many_O_each_metal_has)": "Zn at 1.96 Å (4 O), Zn at 2.01 Å (4 O), In at 2.36 Å (5 O); H at 0.980 Å", "from_the_defect_Å": 0.98, "in_the_perfect_film": "Zn at 1.86 Å (4 O), Zn at 1.89 Å (4 O), In at 2.08 Å (5 O)", "moved_from_there_Å": 0.52, "initial-state_shift_in_r²SCAN_eV": 1.24, "of_which_the_change_from_the_perfect_film_eV": 1.88, "absorption_in_the_perfect_film": {"cross-section_in_Mb_at_every_0.5_eV_from_528_eV": {"r²SCAN, whole hole": "0.00 0.00 0.00 0.00 0.01 0.04 0.11 0.24 0.43 0.56 0.62 0.71 0.78 0.82 0.81 0.75 0.79 0.88 0.88 0.77 0.66 0.59 0.56 0.53 0.47 0.43 0.43 0.44 0.44 0.44 0.45 0.43 0.39 0.33 0.29 0.30 0.32 0.36 0.36 0.33 0.33", "r²SCAN, half a hole": "0.00 0.00 0.00 0.01 0.04 0.09 0.17 0.31 0.44 0.51 0.57 0.63 0.71 0.80 0.82 0.84 0.93 1.01 1.03 0.96 0.87 0.80 0.74 0.66 0.59 0.57 0.57 0.55 0.54 0.56 0.55 0.52 0.44 0.36 0.34 0.36 0.39 0.41 0.38 0.37 0.38", "LAK, whole hole": "0.00 0.00 0.00 0.00 0.01 0.05 0.13 0.26 0.46 0.60 0.66 0.71 0.75 0.82 0.81 0.74 0.76 0.84 0.84 0.74 0.64 0.56 0.53 0.51 0.47 0.43 0.42 0.42 0.42 0.42 0.42 0.41 0.38 0.32 0.28 0.29 0.31 0.34 0.34 0.32 0.32"}, "peaks_in_eV_(and_Mb)": {"r²SCAN, whole hole": "534.7 (0.83), 536.8 (0.89), 546.8 (0.36)", "r²SCAN, half a hole": "536.9 (1.04), 546.3 (0.41)", "LAK, whole hole": "534.7 (0.83), 536.7 (0.85), 546.7 (0.35)"}, "edge_eV": {"r²SCAN, whole hole": 531.52, "r²SCAN, half a hole": 531.3, "LAK, whole hole": 531.46}, "mean_energy_eV": {"r²SCAN, whole hole": 538.45, "r²SCAN, half a hole": 538.67, "LAK, whole hole": 538.36}}, "absorption_with_the_defect": {"cross-section_in_Mb_at_every_0.5_eV_from_528_eV": {"r²SCAN, whole hole": "0.00 0.00 0.00 0.00 0.00 0.00 0.00 0.00 0.00 0.01 0.04 0.12 0.29 0.56 0.82 1.05 1.18 1.25 1.36 1.32 1.25 1.29 1.15 0.90 0.68 0.51 0.42 0.38 0.37 0.38 0.36 0.36 0.41 0.44 0.43 0.39 0.34 0.33 0.33 0.32 0.33", "r²SCAN, half a hole": "0.00 0.00 0.00 0.00 0.00 0.00 0.00 0.00 0.01 0.03 0.07 0.14 0.27 0.41 0.53 0.68 0.81 0.93 1.03 1.09 1.20 1.37 1.57 1.65 1.30 0.86 0.64 0.56 0.56 0.51 0.48 0.50 0.54 0.55 0.52 0.45 0.43 0.41 0.38 0.37 0.39", "LAK, whole hole": "0.00 0.00 0.00 0.00 0.00 0.00 0.00 0.00 0.00 0.01 0.04 0.11 0.27 0.54 0.83 1.08 1.19 1.27 1.42 1.34 1.22 1.21 1.10 0.88 0.68 0.51 0.40 0.36 0.36 0.37 0.36 0.34 0.38 0.42 0.42 0.39 0.34 0.33 0.33 0.32 0.32"}, "peaks_in_eV_(and_Mb)": {"r²SCAN, whole hole": "537.1 (1.36), 544.6 (0.44)", "r²SCAN, half a hole": "539.3 (1.67), 544.4 (0.55)", "LAK, whole hole": "537.1 (1.42), 544.8 (0.43)"}, "edge_eV": {"r²SCAN, whole hole": 533.92, "r²SCAN, half a hole": 533.92, "LAK, whole hole": 533.96}, "mean_energy_eV": {"r²SCAN, whole hole": 539.28, "r²SCAN, half a hole": 539.96, "LAK, whole hole": 539.26}}, "change_from_the_perfect_film_eV": {"edge": {"r²SCAN, whole hole": 2.39, "r²SCAN, half a hole": 2.61, "LAK, whole hole": 2.5}, "mean energy": {"r²SCAN, whole hole": 0.83, "r²SCAN, half a hole": 1.29, "LAK, whole hole": 0.9}}, "run_times": ["r²SCAN ground state, with core levels and field gradients, in VASP, 2 runs (156 to 157 atoms): 480 to 666 s each on 16 vCPUs (AMD EPYC, Intel Xeon).", "r²SCAN single point with a core hole, and its absorption at that density, in VASP, 2 runs (156 to 157 atoms): 2,260 to 2,337 s each on 16 vCPUs (AMD EPYC).", "r²SCAN single point with half a core hole, and its absorption at that density, in VASP, 2 runs (156 to 157 atoms): 1,783 to 2,511 s each on 16 vCPUs (Intel Xeon).", "LAK single point with a core hole, and its absorption at that density, in VASP, 2 runs (156 to 157 atoms): 1,138 to 1,951 s each on 16 vCPUs (Intel Xeon).", "LAK ground state, with core levels and field gradients, in VASP, 2 runs (156 to 157 atoms): 518 to 803 s each on 16 vCPUs (Intel Xeon)."]}